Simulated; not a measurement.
{"formula": "Sr2ZnSbN", "space_group": "P2_1/m", "property": "dielectric response", "method": {"name": "r²SCAN perturbation theory for the field, and r²SCAN+rVV10 finite displacements for the vibrations, at 0 K", "program": "dft", "known_error": "In our tests against measurements, in r²SCAN, electronic permittivities of main-group and closed-shell compounds were typically 4% too high (65 crystals), and static ones under 20 were 4% off (85, mostly measured at room temperature)."}, "notes": ["In our tests on crystals that have gaps under 1.5 eV and no Pb or Bi, the electronic permittivity was up to 40% off.", "The indices and the reflectance, at normal incidence, hold well below the gap and above the vibrations, and the polarisability is by Clausius and Mossotti's relation. A single permittivity is a mean over directions, and the single index and the reflectance follow from the mean electronic permittivity. The principal indices are listed lowest first, and the birefringence is their spread.", "Tensors have x along a and y in the plane of a and b, and a Born tensor is that of the atom at its site's listed position, with a row for each direction of the field. An element's sites are numbered in the structure's order.", "The listed frequencies are harmonic, at Γ and transverse, with each degenerate set given once. Stability away from Γ wasn't calculated.", "The values leave out spin–orbit coupling.", "The remaining notes are on the crystal's structure and ground state.", "Without spin–orbit coupling, a narrow gap in r²SCAN+rVV10 of a compound of Sb, Te, Hg or Tl can be too wide as well as too narrow."], "caution": "Some of these results are doubtful; see the notes after them.", "structure": {"cell": {"a": 7.069, "b": 4.184, "c": 8.776, "beta": 108.42}, "sites": [["Sr", "2e", 0.1888, 0.25, 0.3687], ["Sr", "2e", 0.1959, 0.25, 0.9686], ["Zn", "2e", 0.5506, 0.25, 0.7585], ["Sb", "2e", 0.68, 0.25, 0.3011], ["N", "2e", 0.8327, 0.25, 0.8316]], "relaxed_in": "r²SCAN+rVV10", "starting_structure": "a calculated one from the Alexandria database"}, "values": {"static_permittivity": 16.7, "electronic_permittivity": 8.14, "ionic_permittivity": 8.56, "refractive_index": 2.85, "principal_refractive_indices": [2.594, 2.784, 3.154], "birefringence": 0.56, "reflectance_below_the_gap": 0.231, "electronic_polarisability_Å3_per_formula_unit": 20.7, "static_permittivity_tensor": [[13.7, 0, 0.2], [0, 21.9, 0], [0.2, 0, 14.5]], "electronic_permittivity_tensor": [[7.61, 0, 0.35], [0, 9.95, 0], [0.35, 0, 6.87]], "born_charges_e": [{"site": "Sr1", "mean": 2.39, "tensor": [[2.45, 0, -0.05], [0, 2.33, 0], [-0.09, 0, 2.4]]}, {"site": "Sr2", "mean": 2.48, "tensor": [[2.63, 0, 0.27], [0, 2.24, 0], [0.21, 0, 2.56]]}, {"site": "Zn", "mean": 1.35, "tensor": [[1.48, 0, 0.5], [0, 2.26, 0], [0.47, 0, 0.31]]}, {"site": "Sb", "mean": -2.7, "tensor": [[-2.41, 0, -0.07], [0, -3.47, 0], [-0.02, 0, -2.22]]}, {"site": "N", "mean": -3.52, "tensor": [[-4.15, 0, -0.65], [0, -3.36, 0], [-0.57, 0, -3.06]]}], "infrared_active_frequencies_cm-1": [92, 93, 106, 108, 125, 130, 165, 193, 226, 232, 280, 597], "permittivity_that_each_adds": [0.01, 0.17, 1.07, 1.34, 1.41, 0.27, 0.04, 0.65, 0.05, 1.98, 1.02, 0.54], "other_optical_frequencies_cm-1": [58, 73, 76, 91, 99, 113, 119, 130, 141, 169, 196, 212, 243, 286, 617], "highest_polar_longitudinal_frequency_cm-1": 657}, "ground_state": {"method": "r²SCAN+rVV10", "program": "dft", "energy_above_hull_meV_per_atom": 0, "magnetic_order": "none"}, "notes_on_the_results": {"notes": ["The least direct gap is only 1.13 eV in r²SCAN+rVV10, whose gaps are usually too narrow, so the electronic permittivity and the figures that grow with it may be too large. In our tests r²SCAN's ε∞ was 7% above measurement in GaAs, but 29% in Cu₂O, whose band edge has d states.", "Of the 8.56 that the ions add to the mean permittivity, 1.98 comes from the vibration at 232 cm⁻¹ (kinetic energy 96% N), 1.41 from that at 125 cm⁻¹ (53% Sb and 44% Sr) and 1.34 from that at 108 cm⁻¹ (52% Sr, 38% Sb and 11% Zn). The lowest vibration that adds 0.1 or more is at 93 cm⁻¹ (41% Sr, 30% Zn and 28% Sb), and adds 0.17. The polar vibrations' mean frequency, weighted by what each adds and taken over inverse squares, is 145 cm⁻¹.", "The lowest optical vibration's kinetic energy is 42% Sr, 34% Zn and 22% Sb, and the highest one's 91% N.", "The structure's symmetry forbids piezoelectricity."]}, "run_times": {"this_property": ["r²SCAN+rVV10 finite-difference Γ-point phonons with their ground state (10 atoms, 96 k-points): 80 s on 16 vCPUs (AMD EPYC).", "r²SCAN DFPT permittivity and Born charges with their ground state (10 atoms, 96 k-points, 260-point k-mesh for the density and further k-points of its own for the field's response): 94 s on 16 vCPUs (AMD EPYC).", "Together these used 46 vCPU-minutes."]}}